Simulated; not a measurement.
{"formula": "K2NaPbF8", "space_group": "P2/m", "property": "relaxed structure and formation energy", "method": {"name": "r²SCAN", "program": "dft", "known_error": "On oxides and halides in our tests, it missed measured formation enthalpies by 0.07 eV per atom and volumes by 1% on average. Its competing phases and elements may have used any of our builds. Put on one zero, their energies agreed within 0.13 meV per atom in nine of ten, but about one magnetic run in fifty ended in another state."}, "notes": ["The values with spin–orbit coupling rest on a further run, with no atom moved and the spins started along c. All the others leave it out. In our tests on four compounds of Pb, formation energies lay 0.12 eV per atom below measured enthalpies on average without the coupling, and 0.03 below with it.", "The hull is built from a list of measured and predicted phases of these elements, in the same method. Most of those were relaxed by a learned potential and then loosely by DFT, which in a few left the potential's cell as it was.", "Without spin–orbit coupling, which lowers free atoms of Tl, Pb, Bi and Po, the cohesive energy is too high.", "A label such as F1 counts that element's sites, in the structure's order.", "The formation energy is relative to bcc K, bcc Na, fcc Pb and F₂ molecules.", "Our list of phases has no other structure of this formula, so none was compared.", "Where the moments lie on non-metals, the gap in r²SCAN can be far narrower than a hybrid functional's.", "r²SCAN can choose the wrong magnetic order, or give one to a crystal that really has none."], "caution": "Some of these results are doubtful; see the notes after them.", "structure": {"cell": {"a": 4.466, "b": 7.533, "c": 5.789, "beta": 96.04}, "sites": [["K", "2i", 0, 0.248, 0], ["Na", "1g", 0.5, 0, 0.5], ["Pb", "1h", 0.5, 0.5, 0.5], ["F", "2m", 0.0175, 0, 0.3332], ["F", "2n", 0.0838, 0.5, 0.2984], ["F", "4o", 0.4387, 0.2863, 0.7236]], "relaxed_in": "r²SCAN", "before_relaxation": {"source": "a calculated one from the Alexandria database", "space_group": "P2/m", "cell": {"a": 4.741, "b": 7.58, "c": 5.824, "beta": 95.35}, "sites": [["K", "2i", 0, 0.25, 0], ["Na", "1g", 0.5, 0, 0.5], ["Pb", "1h", 0.5, 0.5, 0.5], ["F", "2m", 0.0424, 0, 0.3358], ["F", "2n", 0.1032, 0.5, 0.301], ["F", "4o", 0.4278, 0.2869, 0.725]]}}, "values": {"formation_energy_eV_per_atom": -2.418, "energy_above_hull_meV_per_atom": 52, "cohesive_energy_eV_per_atom": 3.47, "band_gap_eV": 2.17, "gap_is_direct": false, "least_direct_gap_eV": 2.21, "density_g_per_cm3": 3.95, "volume_Å3_per_atom": 16.14, "magnetic_order": "ferromagnetic", "kind_of_order_is_decided_in_this_method": false, "net_moment_μB_per_formula_unit": 1.0, "formation_energy_with_spin_orbit_eV_per_atom": -2.394, "band_gap_with_spin_orbit_eV": 2.16, "dimensions_of_bonding": 3, "is_polar": false, "nearest_neighbours_Å": {"F–F": 1.95, "Pb–F": 2.09, "Na–F": 2.27, "K–F": 2.57}, "neighbours": {"K": "8 F at 2.57 to 2.84 Å [distorted KF₈ cube]", "Na": "8 F (2 at 2.27, 4 at 2.54 and 2 at 2.60 Å, the nearest two 180° apart)", "Pb": "6 F (2 at 2.09 and 4 at 2.10 Å) [PbF₆ octahedron, angles 80 to 100°]", "F1": "1 F at 1.95 Å, 2 Na at 2.27 and 2.60 Å and 2 K at 2.68 Å", "F2": "1 Pb at 2.09 Å and 2 K at 2.57 Å", "F3": "1 Pb at 2.10 Å, 1 Na at 2.54 Å and 2 K at 2.67 and 2.84 Å"}, "shortest_distances_of_other_pairs_Å": {"K–K": 3.74, "Na–Pb": 3.77, "K–Na": 3.94, "K–Pb": 3.95}, "lowest_mixture_of_other_formulas": [{"formula": "KNaPbF6", "space_group": "Pna2_1", "share_of_atoms": 0.562, "formation_energy_eV_per_atom": -2.605, "structure_is_by_analogy": true}, {"formula": "K3PbF7", "space_group": "I4_1/a", "share_of_atoms": 0.229, "formation_energy_eV_per_atom": -2.704, "structure_is_by_analogy": true}, {"formula": "KF3", "space_group": "Pnma", "share_of_atoms": 0.167, "formation_energy_eV_per_atom": -1.571, "structure_is_by_analogy": true}, {"formula": "NaF", "space_group": "Fm-3m", "share_of_atoms": 0.042, "formation_energy_eV_per_atom": -2.951, "structure_is_from": "the Materials Project"}], "energy_above_that_mixture_meV_per_atom": 52}, "notes_on_the_results": {"notes": ["DFT reaches this structure both by itself and after a learned potential has taken the relaxation's first steps. No distortion of lower symmetry was looked for, except any that an order of spins or orbitals brings, so the crystal may be unstable against one.", "The lowest orders that were compared lie within 1 meV per magnetic atom of each other, so in this method the crystal would order only below about 10 K, if at all, unless other pairs of spins couple more strongly.", "Through its 8 F, Na shares edges with 2 Na and 2 Pb. Through its 6 F, Pb shares edges with 2 Na. That count leaves out K.", "The magnetic order is undecided, since the lowest states are too close to rank with confidence.", "The gap depends on the order: in r²SCAN and on the same k-points, another state, with opposed spins and no net moment, has a gap that is 0.08 eV wider.", "The band gap is indirect, from the zone-boundary point k = (0.5, 0, 0) to the zone-boundary point k = (0, 0, 0.5). Both edges of the gap belong to the minority spin. The least direct gap within one spin lies at the zone-boundary point k = (0, 0, 0.5). Here k is in the reciprocal axes of the conventional cell."]}, "run_times": {"relaxation_and_ground_state": ["The learned potential PET-MAD, first guess at the structure, which DFT may not use (12 atoms): 13 s on 4 vCPUs (Intel Xeon).", "r²SCAN single point, 19 runs: from 15 s (12 atoms, 48 k-points, light settings) to 37 s (24 atoms, 24 k-points, spin-polarised, light settings) on 4 vCPUs (Intel Xeon), summing to 7.8 min.", "r²SCAN single point, 5 runs (spin-polarised): from 10 s (24 atoms, 36 k-points, light settings) to 21 s (24 atoms, 112 k-points) on 16 vCPUs (Intel Xeon), summing to 76 s.", "r²SCAN relaxation, 3 runs (12 atoms, spin-polarised): from 9 s (36 k-points, 2 steps) to 15 s (48 k-points, 8 steps) on 16 vCPUs (Intel Xeon), summing to 38 s.", "r²SCAN single point (12 atoms, 48 k-points, spin-polarised, light settings): 85 s on 4 vCPUs (Intel Xeon).", "r²SCAN single point with band energies, 2 runs (12 atoms, 224 k-points, spin-polarised): 18 s (bands at 124 k-points) and 22 s (bands at 56 k-points) on 16 vCPUs (Intel Xeon).", "r²SCAN single point with band energies (12 atoms, 36 k-points, bands at 17 k-points, spin-polarised): 43 s on 4 vCPUs (Intel Xeon).", "r²SCAN+SOC single point with band energies (12 atoms, 36 k-points, bands at 17 k-points): 15 s on 16 vCPUs (Intel Xeon).", "Together these used 86 vCPU-minutes."]}}